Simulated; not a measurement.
{"formula": "NaLi3Ti2O6", "space_group": "C2/m", "property": "relaxed structure and formation energy", "method": {"name": "r²SCAN", "program": "dft", "known_error": "On oxides and halides in our tests, it missed measured formation enthalpies by 0.07 eV per atom and volumes by 1% on average. Its competing phases and elements may have used any of our builds. Put on one zero, their energies agreed within 0.13 meV per atom in nine of ten, but about one magnetic run in fifty ended in another state."}, "notes": ["A learned potential took the relaxation's first steps, and DFT finished it. No distortion of lower symmetry was looked for, except any that an order of spins or orbitals brings, so the crystal may be unstable against one.", "The hull is built from a list of measured and predicted phases of these elements, in the same method. Most of those were relaxed by a learned potential and then loosely by DFT, which in a few left the potential's cell as it was.", "In our tests the cohesive energies of 22 transition metals missed by 0.4 eV per atom on average, and a compound carries its elements' errors in proportion.", "A label such as Li1 counts that element's sites, in the structure's order.", "The formation energy is relative to bcc Na, bcc Li, ω-Ti (lower in r²SCAN than its usual form) and O₂ molecules.", "Our list of phases has no other structure of this formula, so none was compared.", "In a wide-gap oxide of Ti, V, Nb, Ta, Mo or W, the gap in r²SCAN is typically 0 to 15% below the measured edge of absorption, by our tests."], "structure": {"cell": {"a": 5.096, "b": 8.9, "c": 5.327, "beta": 110.77}, "sites": [["Na", "2a", 0, 0, 0], ["Li", "2d", 0, 0.5, 0.5], ["Li", "4g", 0, 0.3367, 0], ["Ti", "4h", 0, 0.1677, 0.5], ["O", "4i", 0.2307, 0, 0.7133], ["O", "8j", 0.2405, 0.1845, 0.28]], "relaxed_in": "r²SCAN", "before_relaxation": {"source": "a calculated one from the Open Quantum Materials Database", "space_group": "C2/m", "cell": {"a": 5.066, "b": 8.876, "c": 5.218, "beta": 109.99}, "sites": [["Na", "2a", 0, 0, 0], ["Li", "2d", 0, 0.5, 0.5], ["Li", "4g", 0, 0.3393, 0], ["Ti", "4h", 0, 0.1675, 0.5], ["O", "4i", 0.2357, 0, 0.7164], ["O", "8j", 0.2455, 0.1825, 0.2739]]}}, "values": {"formation_energy_eV_per_atom": -2.802, "energy_above_hull_meV_per_atom": 19, "cohesive_energy_eV_per_atom": 5.49, "band_gap_eV": 3.59, "gap_is_direct": false, "least_direct_gap_eV": 3.74, "density_g_per_cm3": 3.46, "volume_Å3_per_atom": 9.41, "magnetic_order": "none", "dimensions_of_bonding": 3, "is_polar": false, "nearest_neighbours_Å": {"Ti–O": 1.94, "Li–O": 2.07, "Na–O": 2.23}, "neighbours": {"Na": "6 O (2 at 2.23 and 4 at 2.26 Å) [NaO₆ octahedron, angles 81 to 99°]", "Li1": "6 O (2 at 2.07 and 4 at 2.17 Å) [LiO₆ octahedron, angles 82 to 98°]", "Li2": "6 O (2 at 2.07, 2 at 2.20 and 2 at 2.33 Å) [LiO₆ octahedron, uneven bonds, angles 79 to 98°]", "Ti": "6 O (2 at 1.94, 2 at 1.98 and 2 at 1.99 Å) [TiO₆ octahedron, angles 83 to 95°]", "O1": "2 Ti at 1.99 Å, 3 Li (1 at 2.07 and 2 at 2.20 Å) and 1 Na at 2.23 Å", "O2": "2 Ti at 1.94 and 1.98 Å, 3 Li (1 at 2.07, 1 at 2.17 and 1 at 2.33 Å) and 1 Na at 2.26 Å"}, "shortest_distances_of_other_pairs_Å": {"Li–Li": 2.91, "Na–Li": 2.93, "Ti–Ti": 2.94, "Li–Ti": 2.95, "Na–Ti": 3.05}, "lowest_mixture_of_other_formulas": [{"formula": "Li2TiO3", "space_group": "C2/c", "share_of_atoms": 0.667, "formation_energy_eV_per_atom": -2.871, "structure_is_from": "the Materials Project"}, {"formula": "Na3LiTi2O6", "space_group": "C2/m", "share_of_atoms": 0.333, "formation_energy_eV_per_atom": -2.722, "structure_is_from": "Alexandria"}], "energy_above_that_mixture_meV_per_atom": 19}, "notes_on_the_results": {"notes": ["Through its 6 O, Na shares edges with 8 Li and 4 Ti, and corners with 2 Li and 4 Ti. Through its 6 O, Li1 shares edges with 2 Na, 4 Li and 6 Ti, and corners with 2 Na and 4 Li (Li–O–Li 168°). Through its 6 O, Li2 shares edges with 3 Na, 5 Li and 4 Ti, and corners with 2 Li (Li–O–Li 168°) and 4 Ti. Through its 6 O, Ti shares edges with 2 Na, 7 Li and 3 Ti, and corners with 2 Na and 4 Li.", "No moments survive from a start with parallel spins.", "The band gap is indirect, from Γ to the zone-boundary point k = (0.5, 0.5, −0.5). The least direct gap lies at the zone-boundary point k = (0, 1, 0). Here k is in the reciprocal axes of the conventional cell."]}, "run_times": {"relaxation_and_ground_state": ["The learned potential PET-MAD, first guess at the structure, which DFT may not use (12 atoms): 10 s on 4 vCPUs (AMD EPYC).", "r²SCAN single point, 2 runs (12 atoms): 11 s (100 k-points, spin-polarised) and 19 s (360 k-points) on 4 vCPUs (Intel Xeon).", "r²SCAN relaxation (12 atoms, 100 k-points, 6 steps): 23 s on 4 vCPUs (Intel Xeon).", "r²SCAN single point with band energies (12 atoms, 100 k-points, bands at 151 k-points): 6 s on 16 vCPUs (Intel Xeon).", "r²SCAN single point with band energies (12 atoms, 100 k-points, bands at 18 k-points): 10 s on 4 vCPUs (Intel Xeon).", "Together these used 6.5 vCPU-minutes."]}}